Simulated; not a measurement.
{"step": "CHCCHCHCO* → CCHCHCO* + CH*", "face": "Mo(110)", "about": "Part of a network of reactions for the thermal atomic layer deposition of Mo on itself. The slab was cut from the crystal at rev-vdW-DF2's lattice (a = 3.149 Å), and is 6.7 Å thick, with its lowest 50% of atoms held. In rev-vdW-DF2's tests of this slab with Cl, CO and an adatom, a finer k-mesh than the energies' moved an energy of adsorption by up to 0.03 eV (1.5%), a wider cell (where the site was the same) by 0.02 eV (0.8%), and more held layers by 0.02 eV (0.9%), where the percentages are of those energies' mean size. ", "method": "Plane-wave PAW DFT in our DFT code. rev-vdW-DF2 made the structures and vibrations, from starts that learned potentials proposed, and r²SCAN+rVV10, optB88-vdW and RPBE are single points on those structures. optB88-vdW is close kin to rev-vdW-DF2, so their agreement shows little, and RPBE has no dispersion, so it binds large fragments too weakly. A star marks what is adsorbed. Each fragment is alone in its cell on a clean face, where a film that grows is crowded and rough. Energies are electronic, with no zero-point energy unless they say so. The slab is Mo64, with its lowest 32 atoms held, in a cell of 1.12 nm² by 22.5 Å, with a dipole correction. Its k-mesh is 2×2 shifted for structures and 3×3 for energies, which are extrapolated from a Gaussian smearing of 0.2 eV. Each energy had a search for lower electronic states. rev-vdW-DF2's also tested for a magnet, and the other methods have spin only where it found one. Wavenumbers are with the slab held still, so by the reduced mass the stretch of a bond to one of its atoms is too low, by up to about half where that atom is much the lighter. Reactants and products are each at their lowest found, and apart, from runs that aren't among those timed here. Atoms count as bonded within 1.22 times the sum of their covalent radii plus 0.1 Å, and hollows of different stacking aren't told apart.", "search": "The learned potential PET-MAD began 18 scans and 40 guesses with the bonds half made, and refined the lowest, which it also tried at 24 other places. Another learned potential climbed from 32 copies of the lowest tops. DFT tried 2 of the lowest paths, and a lower one may exist. Moves between sites and conformers are taken to be faster than the step. One calculator jumped between all these structures, which is the likely cause of any warning on its trajectory's energy.", "known_errors": ["Against 15 barriers of small molecules on Ru, Rh, Ir and NiAl, derived from measurements (three are those of functionals that match molecular beams, one of them RPBE), the mean absolute error was 0.41 eV (46% of the mean size) in rev-vdW-DF2, 0.50 (55%) in r²SCAN+rVV10, 0.35 (39%) in optB88-vdW and 0.16 (18%) in RPBE. On average rev-vdW-DF2 put the 7 from the gas 0.56 eV (77%) too low, the 5 splittings on the surface 0.29 eV (31%) too low and the 3 recombinations 0.28 eV (22%) too high. In rev-vdW-DF2, 29 differences between them of over 0.2 eV (0.87 on average) were 58% off, and 86% had the right sign. So rev-vdW-DF2 missed our pass mark (0.2 eV and 25%, with differences under 50% off and 85% right in sign). RPBE met it. Trends between faces are barely tested. No measured case had a halogen, a precursor or a large ligand, or was on Mo or a silicide.", "A random 162 steps were searched again on PET-MAD alone, about three times as hard and from another seed. In rev-vdW-DF2 its top was over 0.1 eV lower (about 14% of a typical barrier) in 24, and that much higher in 11. Only 10 of the lower ones were converged saddles that lead to the products, and those were at most 0.5 eV lower.", "As a test of the program alone, VASP made r²SCAN+rVV10 single points on the same structures for 1099 steps of smaller fragments without spin. Its barriers differed from our DFT code's by a mean 0.004 eV (0.6% of their mean size), and by at most 0.03."], "outcome": "The top is a saddle that was converged on DFT's forces, with a negative curvature along its mode. DFT relaxations from its two sides gave the structures before and after it. Those could stop at 0.05 eV/Å, so either may be a shelf and no true minimum.", "top_above_the_reactants_eV": {"rev-vdW-DF2": 0.82, "r²SCAN+rVV10": 0.79, "optB88-vdW": 0.82, "RPBE": 0.81, "range": "0.03 eV, 4% of their mean size (0.03 eV without RPBE)"}, "reaction_energy_eV": {"rev-vdW-DF2": -0.16, "r²SCAN+rVV10": -0.27, "optB88-vdW": -0.17, "RPBE": -0.21, "range": "0.11 eV, 54% of their mean size (0.11 eV without RPBE)", "signs": "agree"}, "rates": {"about": "By transition-state theory, at kT/h over the highest in free energy of the top and the two sides, with no tunnelling, diffusion or count of equivalent paths. Where two fragments meet, a constant is per site, and is to be multiplied by both coverages. The adsorbate's atoms vibrate harmonically on a rigid slab, with imaginary modes and those under 50 cm⁻¹ raised to that, which understates the entropy of what is loosely bound.", "°C": [200, 300, 400], "forward": {"rev-vdW-DF2_zero_point_change_to_the_top_eV": -0.07, "rev-vdW-DF2_prefactor_over_the_top_at_300_°C_per_s": "1.1e+13", "log10_rate_constant_per_s": {"rev-vdW-DF2": [5.0, 6.4, 7.5], "r²SCAN+rVV10": [5.3, 6.7, 7.7], "optB88-vdW": [5.0, 6.5, 7.5], "RPBE": [5.1, 6.6, 7.6], "range": [0.3, 0.3, 0.2], "range_without_RPBE": [0.3, 0.3, 0.2]}}, "backward": {"rev-vdW-DF2_zero_point_change_to_the_top_eV": -0.01, "rev-vdW-DF2_prefactor_over_the_top_at_300_°C_per_s": "6.6e+12", "log10_rate_constant_per_s": {"rev-vdW-DF2": [2.5, 4.3, 5.6], "r²SCAN+rVV10": [1.6, 3.6, 5.0], "optB88-vdW": [2.4, 4.3, 5.5], "RPBE": [2.1, 4.0, 5.3], "range": [0.9, 0.7, 0.6], "range_without_RPBE": [0.9, 0.7, 0.6]}}}, "in_rev-vdW-DF2": {"apart": {"CHCCHCHCO*": "C to 3 Mo (×3); C to 1 Mo (×2); O to 2 Mo", "CH*": "C to 4 Mo", "CCHCHCO*": "C to 4 Mo; C to 1 Mo (×2); C to 3 Mo; O to 2 Mo"}, "along_the_path": {"before": {"eV_against_the_top_on_the_structures_mesh": -0.82, "parting_C1–C3_Å": 1.45, "bonded": "C to 3 Mo (×3); C to 1 Mo (×2); O to 2 Mo"}, "top": {"eV_against_the_top_on_the_structures_mesh": 0.0, "parting_C1–C3_Å": 2.11, "bonded": "C to 3 Mo (×3); C to 1 Mo (×2); O to 2 Mo"}, "after": {"eV_against_the_top_on_the_structures_mesh": -0.65, "parting_C1–C3_Å": 3.14, "bonded": "C to 3 Mo (×2); C to 4 Mo; C to 1 Mo (×2); O to 2 Mo"}}, "at_the_top": {"bonds_to_the_slab_Å": {"C1–Mo(s)": [2.1, 2.11, 2.47], "C3–Mo(s)": [2.0, 2.21, 2.35], "C4–Mo(s)": [2.38], "C6–Mo(s)": [2.44], "C8–Mo(s)": [2.12, 2.45, 2.45], "O9–Mo(s)": [2.12, 2.21]}, "own_bonds_Å": {"C1–H2": 1.1, "C3–C4": 1.42, "C4–H5": 1.09, "C4–C6": 1.42, "C6–H7": 1.1, "C6–C8": 1.43, "C8–O9": 1.4}, "bader_charge_e": -2.57, "bader_charges_e": {"C1": -0.83, "H2": 0.07, "C3": -0.7, "C4": -0.08, "H5": 0.07, "C6": -0.1, "H7": 0.06, "C8": 0.01, "O9": -1.07}, "work_function_eV": {"clean": 4.84, "with_it": 4.46}, "d_band_centre_of_the_bonded_atoms_when_clean_eV": -0.21, "largest_move_of_a_slab_atom_Å": 0.2, "wavenumbers_cm-1": "349i 151 217 265 291 345 364 388 424 435 474 528 539 650 681 782 829 877 974 1065 1146 1203 1355 1362 2995 3040 3058", "structure_Å": "C1 0.00 0.00 1.38; H2 0.02 -0.10 2.48; C3 -0.58 2.03 1.41; C4 -0.10 2.91 2.42; H5 0.70 2.62 3.10; C6 -0.62 4.23 2.47; H7 -0.19 4.96 3.17; C8 -1.67 4.66 1.59; O9 -2.05 6.00 1.70; Mo(s) -1.77 1.13 0.09; Mo(s) -0.82 -1.42 0.06; Mo(s) 1.10 1.16 0.02; Mo(s) 0.12 3.73 0.19; Mo(s) -2.73 3.68 0.05; Mo(s) -0.78 6.35 0.04; Mo(s) -3.54 6.35 0.11"}}, "run_times": ["a search for a fragment's poses with the learned potential PET-MAD (73 atoms): 463 s on 16 vCPUs (AMD EPYC).", "a search for a step's saddles with the learned potential PET-MAD (73 atoms): 240 s on 16 vCPUs (AMD EPYC).", "rev-vdW-DF2 search for a saddle and its ends in our DFT code, with the learned potential PET-MAD choosing the steps (73 atoms): 618 s on 16 vCPUs (AMD EPYC).", "rev-vdW-DF2 relaxation of a slab in our DFT code (64 atoms): 29 s on 16 vCPUs (AMD EPYC).", "rev-vdW-DF2 single point on a slab in our DFT code, with a search for lower electronic states, 3 runs (64 to 73 atoms): 19 to 357 s each on 16 vCPUs (AMD EPYC).", "r²SCAN+rVV10 single point on a slab in our DFT code, with a search for lower electronic states, 2 runs (64 to 73 atoms): 123 to 182 s each on 16 vCPUs (AMD EPYC).", "optB88-vdW single point on a slab in our DFT code, with a search for lower electronic states, 2 runs (64 to 73 atoms): 37 to 58 s each on 16 vCPUs (AMD EPYC).", "RPBE single point on a slab in our DFT code, with a search for lower electronic states, 2 runs (64 to 73 atoms): 32 to 56 s each on 16 vCPUs (AMD EPYC).", "searches for saddles and their ends with a learned potential, and not DFT (73 atoms): 15 s on one shared H100.", "rev-vdW-DF2 force constants of an adsorbate by finite differences in our DFT code, 2 runs (73 atoms): 485 to 505 s each on 16 vCPUs (AMD EPYC)."]}